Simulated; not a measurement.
{"material": "amorphous Si₇₅Ca₂₅ oxynitride with 51% N", "nominal_atomic_percent": {"Ca": 10.44, "N": 29.7, "O": 28.54, "Si": 31.32}, "how_its_cells_were_made": "The learned potential PET-MAD-S 1.6 cooled 6 melts of about 101 atoms (starting temperature 3800 to 4200 K) at 83 to 92 K/ps, with its pressure corrected to DFT's, to 45% of their starting temperature, and then to 300 K in a few ps. VASP, in r²SCAN+rVV10 without spin, then relaxed each glass's atoms and volume at 0 K. Springs kept the hot anions from pairing. So fast a quench leaves more disorder than a real glass has, and the composition may really crystallise or unmix.", "cell": "Number 2 of 6. One cell's values scatter about the glass's.", "atoms_in_the_cell": {"Ca": 11, "N": 30, "O": 28, "Si": 31}, "structure": {"method": "A learned potential's quench, last relaxed in r²SCAN+rVV10 by our DFT code.", "cubic_cell_side_angstrom": 10.82, "positions_angstrom": {"Ca": [[7.95, 8.0, 2.43], [0.35, 6.2, 3.45], [5.58, 3.29, 1.57], [1.21, 10.02, 9.53], [3.02, 8.65, 1.01], [3.91, 4.12, 5.03], [0.46, 1.95, 5.12], [4.81, 7.84, 7.89], [8.58, 5.12, 10.12], [5.76, 2.67, 7.58], [8.56, 8.17, 7.55]], "N": [[9.66, 10.67, 5.76], [1.92, 6.76, 1.75], [0.31, 8.56, 4.41], [5.1, 10.82, 3.24], [4.97, 5.27, 8.08], [1.05, 9.74, 1.85], [10.64, 4.49, 7.67], [3.85, 5.37, 0.04], [8.26, 8.4, 4.87], [1.45, 0.26, 7.09], [6.88, 6.19, 3.87], [5.35, 8.03, 4.23], [4.18, 5.32, 2.97], [1.06, 6.32, 5.79], [1.86, 4.19, 1.99], [1.25, 3.07, 10.12], [0.97, 1.82, 2.71], [9.21, 2.47, 6.4], [4.03, 10.52, 5.43], [6.62, 7.04, 6.69], [7.01, 3.48, 3.47], [0.44, 5.37, 10.5], [10.01, 7.14, 1.23], [6.96, 9.27, 8.97], [2.92, 0.63, 9.93], [9.99, 10.81, 8.63], [9.52, 9.51, 0.11], [7.75, 4.53, 7.94], [10.01, 0.89, 0.8], [2.23, 5.04, 8.26]], "O": [[3.29, 2.4, 1.0], [2.44, 8.67, 6.21], [5.54, 7.26, 9.96], [3.03, 8.92, 3.36], [1.44, 7.98, 10.29], [9.35, 7.13, 9.31], [5.27, 0.91, 0.59], [7.6, 7.66, 0.24], [10.1, 3.55, 1.27], [9.35, 9.91, 2.94], [6.16, 4.53, 5.83], [4.69, 9.44, 10.31], [8.75, 4.88, 5.4], [6.54, 9.57, 1.18], [4.94, 2.17, 5.58], [1.78, 3.76, 5.73], [6.54, 4.96, 0.38], [0.01, 8.71, 7.1], [7.84, 0.89, 9.88], [5.46, 0.73, 8.85], [5.4, 7.12, 1.61], [1.66, 10.74, 4.51], [7.49, 1.0, 4.73], [7.33, 0.63, 7.23], [3.87, 3.12, 9.33], [7.16, 1.27, 2.12], [3.52, 2.23, 3.55], [9.35, 2.04, 3.3]], "Si": [[10.28, 10.13, 1.53], [6.36, 8.69, 10.45], [5.3, 6.57, 3.19], [7.3, 4.67, 4.58], [4.47, 1.12, 4.48], [0.76, 6.91, 0.49], [7.0, 0.09, 8.72], [9.33, 0.23, 10.14], [6.45, 5.42, 7.26], [3.0, 5.47, 1.69], [8.44, 1.06, 6.07], [0.95, 7.94, 5.96], [5.4, 6.08, 0.26], [4.42, 9.45, 4.1], [6.86, 7.51, 5.08], [3.73, 4.79, 9.1], [0.85, 4.48, 9.08], [2.41, 10.33, 5.97], [9.07, 4.05, 6.92], [4.51, 0.24, 10.1], [9.55, 9.4, 4.54], [0.73, 4.02, 0.68], [2.75, 2.26, 10.23], [1.46, 9.51, 3.43], [9.21, 7.86, 10.72], [2.38, 2.55, 2.36], [1.27, 4.94, 6.73], [10.32, 2.06, 1.98], [10.69, 10.46, 7.17], [6.03, 0.15, 1.81], [7.74, 2.0, 3.48]]}}, "density": {"method": "The volume that VASP's r²SCAN+rVV10 gave after the learned potential's quench.", "known_error": "It was 4% from the measured density (root mean square) in 45 oxide glasses and dense films.", "g_per_cm3": 2.86}, "thermal_conductivity": {"method": "Calculated by the harmonic theory of Allen and Feldman, in r²SCAN+rVV10 without spin, by our plane-wave PAW DFT code. That relaxed the cell's atoms again at its volume, to 0.003 eV/Å, and found its force constants by perturbation theory, at 500 eV and Γ. They were interpolated to 4×4×4 wavevectors, with the long-ranged forces of the Born charges. A mode's diffusivity sums its couplings to the others by the heat flux, and we gave that sum's delta function a Gaussian's standard deviation of 1.5 meV, which is four spacings of the lower half of the modes. The modes have Bose–Einstein statistics, and the structure is frozen at every temperature. Anharmonicity, the long free paths of sound waves, any electrons' heat and a film's interfaces are left out.", "known_error": "It usually reads low, and it failed its check on films. For about 55 bulk oxide glasses at room temperature, it gave a median 0.8 of the measured value, and 0.65 to 1.1 for eight in ten. About a quarter of those were measured as diffusivities, which we multiplied by our own heat capacities. For 19 oxide and nitride films the median was 0.8 too, but that range was 0.5 to 1.6, and it predicted the changes between one laboratory's films no better than assuming none. In–Zn and In–Ga–Zn oxides read 0.45 to 0.75, and no oxide of Hf or Zr could be checked. Other temperatures are nearly unchecked, and the cold values can be much lower still, as Si₃N₄'s was at 100 K.", "at_300_k_w_per_m_k": 0.992, "along_x_y_and_z_at_300_k_w_per_m_k": [1.03, 0.965, 0.986], "by_temperature_w_per_m_k": {"100 K": 0.43, "150 K": 0.641, "200 K": 0.795, "250 K": 0.908, "300 K": 0.992, "400 K": 1.11, "500 K": 1.18, "600 K": 1.22}}, "dielectric_response": {"method": "Perturbation theory in r²SCAN+rVV10 by our DFT code, on a shifted 2×2×2 mesh, with the ions' part from the harmonic modes at Γ. One soft mode can dominate that part in a cell.", "known_error": "These weren't themselves checked against measurements. In 356 oxide cells both constants were a median 2% above those of a method in VASP, whose static constant erred by about 25% against measured oxides. That one was 1.6 to 1.8 times too high for five of nine films with much La or Zr, and only 0.4 to 0.6 of the four highest measured constants, those of Nb₂O₅, SrTa₂O₆, LaLuO₃ and a bismuth borate.", "electronic_dielectric_constant": 3.32, "static_dielectric_constant": 8.68, "mean_born_charges_e": {"Ca": 2.4, "N": -2.29, "O": -1.95, "Si": 3.13}}, "run_times": ["r²SCAN+rVV10 relaxation, perturbation theory with a field and Allen–Feldman sums in our DFT code (100 atoms): 376 s on 16 vCPUs (AMD EPYC)."]}